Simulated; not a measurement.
{"formula": "Ir5Sn6Bi", "space_group": "I4mm", "property": "electric field gradients and quadrupole couplings", "method": {"name": "r²SCAN", "program": "dft", "known_error": "These runs use's own PAW data, which differ from the ground state's."}, "notes": ["Spin–orbit coupling is left out, which can move the gradients at and beside Ir, Sn and Bi. In our tests it moved some heavy elements' by next to nothing, and Bi's in Bi₂Se₃ by over half."], "caution": "Some of these results are doubtful; see the notes after them.", "structure": {"cell": {"a": 8.615, "c": 6.569}, "sites": [["Ir", "2a", 0, 0, 0], ["Ir", "8d", 0.248, 0, 0.3143], ["Sn", "4b", 0, 0.5, 0.0739], ["Sn", "8c", 0.2154, 0.2154, 0.9893], ["Bi", "2a", 0, 0, 0.5916]], "relaxed_in": "r²SCAN", "starting_structure": "a calculated one, made by putting other elements into a structure from the Materials Project or the Crystallography Open Database and relaxing it with the learned potential PET-OMat"}, "values": {"sites": {"Ir1": {"Vzz_1e21_V_per_m2": 5.52, "asymmetry": 0.0, "isotope": "191Ir", "quadrupole_coupling_size_MHz": 109, "highest_NQR_line_MHz": 54.5}, "Ir2": {"Vzz_1e21_V_per_m2": -9.66, "asymmetry": 0.68, "isotope": "191Ir", "quadrupole_coupling_size_MHz": 191, "highest_NQR_line_MHz": 102}, "Sn1": {"Vzz_1e21_V_per_m2": -5.93, "asymmetry": 0.89}, "Sn2": {"Vzz_1e21_V_per_m2": -25.0, "asymmetry": 0.46}, "Bi": {"Vzz_1e21_V_per_m2": -28.1, "asymmetry": 0.0, "Vzz_axis": "along c (towards a neighbouring Ir)", "isotope": "209Bi", "quadrupole_coupling_size_MHz": 287, "highest_NQR_line_MHz": 47.8}}}, "ground_state": {"method": "r²SCAN", "program": "dft", "energy_above_hull_meV_per_atom": 32, "magnetic_order": "none"}, "notes_on_the_results": {"notes": ["The gradients are for atoms at rest. Vzz is the tensor's principal value of largest size. A coupling is the size of eQVzz/h, for the isotope's tabulated quadrupole moment Q (Stone, IAEA, INDC(NDS)-0833, 2021, and for Bi arXiv:2503.19488). A site's number counts its element's sites in the structure's order.", "By Löwdin's projections in the DFT code, Bi's p orbital along the axis of Vzz holds 1.15 electrons, and the two across it 1.04 each on average. These counts move charge from anions to cations, so they compare only between sites with like neighbours, and to about 0.03 electron. In our tests an imbalance of under 0.2 electron followed the gradient poorly.", "The gradient at Ir1 and Ir2 is less sure than the known error says.", "At Ir1, Ir2, Sn1 and Sn2, a coarser mesh of k-points may change the gradient by up to a quarter, or by 0.04 × 10²¹ V/m² where it is small.", "Where the asymmetry is near 1, Vzz's sign and axis say little."]}, "run_times": {"this_property": ["r²SCAN single point with electric field gradients (12 atoms, 768 k-points): 3.1 min on 4 vCPUs (Intel Xeon).", "r²SCAN single point with electric field gradients on a coarser k-mesh as a check (12 atoms, 360 k-points): 26 s on 4 vCPUs (Intel Xeon).", "r²SCAN single point (12 atoms, 360 k-points): 46 s on 4 vCPUs (AMD EPYC).", "Together these used 17 vCPU-minutes."]}}